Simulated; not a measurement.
{"formula": "Ag3Bi3NpS8", "space_group": "R-3m", "property": "effective masses", "method": {"name": "r²SCAN without spin–orbit coupling or phonons, as the bare bands' conductivity masses, averaged over each edge's carriers at 300 K", "program": "The DFT code and BoltzTraP2 26.3.1", "known_error": "We have no test on magnets or on f bands, whose masses depend strongly on the functional."}, "notes": ["A carrier's mass is the harmonic mean over directions.", "The distance to the next band is the least at one k-point, among the states within 0.1 eV of the edge.", "A density-of-states mass is that of one band with both spins which would hold as many carriers.", "The moments are held in their order, which a real crystal may have lost at 300 K. Another order, even of nearly the same energy, can halve or double a heavy mass.", "In reality an actinide's 5f bands are much changed by spin–orbit coupling and by correlation, which are left out, so the figures for any edge that is made of them are only a rough guide.", "Coordinates of k are in the reciprocal axes of the conventional cell.", "The remaining notes are on the crystal's structure and ground state.", "A partly filled 5f shell has several states in r²SCAN, and a calculation can end in one that is up to 0.1 eV per atom above the lowest, with another gap and another ranking of the magnetic orders.", "The ground state's moments on neptunium are the spins alone, without the orbital moments that spin–orbit coupling brings. The real moments on neptunium, and their order, may be quite different, or they may vanish.", "r²SCAN puts the filled 5f levels of neptunium too high and the empty ones too low, so the real gap may be much wider than r²SCAN's. The ground state leaves out spin–orbit coupling, which may narrow or close its gap.", "r²SCAN can choose the wrong magnetic order, or give one to a crystal that really has none."], "caution": "Some of these results are doubtful; see the notes after them.", "structure": {"cell": {"a": 8.108, "c": 18.572}, "sites": [["Ag", "9d", 0.5, 0, 0.5], ["Bi", "9e", 0.5, 0, 0], ["Np", "3a", 0, 0, 0], ["S", "6c", 0, 0, 0.2468], ["S", "18h", 0.1604, 0.8396, 0.0819]], "relaxed_in": "r²SCAN", "starting_structure": "a calculated one from the Alexandria database"}, "values": {"electron_mass_mₑ": 0.59, "electron_masses_by_direction_mₑ": {"in the ab plane": 0.42, "along c": 3.5}, "electron_density_of_states_mass_mₑ": 0.46, "effective_density_of_conduction_states_at_300_K_per_cm3": 7.7e+18, "conduction_bottom_at": "Γ", "distance_to_the_next_conduction_band_of_its_spin_eV": 0.13, "distance_to_the_conduction_bottom_of_the_other_spin_eV": 0.09, "hole_mass_mₑ": 0.34, "hole_masses_by_direction_mₑ": {"in the ab plane": 0.28, "along c": 0.59}, "hole_density_of_states_mass_mₑ": 0.6, "effective_density_of_valence_states_at_300_K_per_cm3": 1.2e+19, "valence_top_at": "zone-boundary point k = (0, 0.5, 1)", "distance_to_the_next_valence_band_of_its_spin_eV": 0.42, "distance_to_the_valence_top_of_the_other_spin_eV": 0.33}, "ground_state": {"method": "r²SCAN", "program": "dft", "energy_above_hull_meV_per_atom": 8, "magnetic_order": "ferromagnetic", "kind_of_order_is_decided_in_this_method": false}, "notes_on_the_results": {"notes": ["The gap of these bands, 0.61 eV, is well under HSE06's, 1.10, so a light band's mass is probably too light.", "The remaining notes are on the crystal's structure and ground state.", "The magnetic order is undecided, since the states that were compared may fill their orbitals differently."]}, "run_times": {"this_property": ["r²SCAN single point with band energies, 6 runs (15 atoms, 5×5×5 k-mesh, spin-polarised): from 32 s (bands at 26 k-points) to 2.8 min (bands at 320 k-points) on 16 vCPUs, summing to 11 min.", "BoltzTraP2, band interpolation and Boltzmann transport (15 atoms, 11 bands, 666 irreducible k-points): 25 s on 4 vCPUs (AMD EPYC).", "Together these used 3.0 vCPU-hours."]}}